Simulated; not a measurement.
{"material": "amorphous SiO₂/largely crystalline HfO₂ with an oxide layer of 50% Ba and 50% Bi", "family": "dipole layers between amorphous silica and largely crystalline hafnia", "design": {"dopant": "Ba", "codopant": "Bi", "share": 50}, "added_cations_1e14_per_cm2": {"Ba": 3.63, "Bi": 3.63}, "method": "Learned potentials made this structure. NEP89 quenched the two films, and PET-MAD relaxed them, and then, with every mass set to 25 u, melted the middle of the stack at 5000 K, held it at 3200 K for 4.5 ps, cooled it to 1400 K in 9 ps and then to 100 K, and relaxed it. r²SCAN at 500 eV (PAW, Γ point, dipole correction) then relaxed it for up to 12 steps, towards 0.12 eV/Å. Atoms tagged 0 stayed where the potentials put them, and those tagged 2 moved as one body. The undoped stacks' and crystalline oxides' values were calculated beforehand in the DFT code, with the same PAW files. A threshold shift is the vacuum step of a blank, which is the same stack with a layer of HfO₂, less this stack's.", "check_against_measurements": "This method missed its check: for six elements, differences between mean shifts were 0.32 V off, where 0.25 was allowed and predicting no change gives 0.44. That supports a large change's direction, and not its size. The other quantities are unchecked. No measured shift was compared for Ba. No measured shift was compared for Bi.", "limits": "There is no silicon channel, gate metal or fixed charge, and the layer was put at the interface by hand. The potentials have no explicit long-range electrostatics. PET-MAD's energies favour large dipoles more than r²SCAN's do, so it probably exaggerates differences between layers. The slab's free faces can set its gap. The melt's height is fixed by an assumed volume for each oxide, which the added thickness mostly repeats.", "note": "This is one small glass. Its step scatters from glass to glass by 0.6 to 1.2 V, depending on the layer, so only the mean of many is a prediction. A state's shares are as the DFT code divides it among the atoms, and another division would give other shares.", "zero_of_the_shifts": "The blank only adds HfO₂ to HfO₂, which should shift nothing, yet its vacuum step lies 0.26 ± 0.05 V from that of the stack with no layer, for an unknown cause. So the zero of these shifts is unsure by about that much, and those from the blank were mostly more negative than the measured ones.", "threshold_shift_of_all_cells_V": {"mean": -1.156, "standard_error": 0.077, "cells": 127, "mean_from_the_stack_with_no_layer": -0.893}, "r2SCAN": {"vacuum_step_hafnia_less_silica_eV": -0.496, "slab_gap_eV": 3.782, "highest_filled_state_shares": {"O": 0.8, "Si": 0.01, "Hf": 0.03, "Ba": 0.01, "Bi": 0.15}, "lowest_empty_state_shares": {"O": 0.41, "Si": 0.02, "Hf": 0.03, "Ba": 0.09, "Bi": 0.45}, "threshold_shift_V": -1.889, "largest_force_left_eV_per_angstrom": 0.111, "dopants": {"Ba": {"effective_coordination_number": 5.5, "oxygen_bond_angstrom": 2.691, "share_of_its_oxygens_on_Si": 0.62, "share_of_its_oxygens_on_Hf": 0.33}, "Bi": {"effective_coordination_number": 3.85, "oxygen_bond_angstrom": 2.202, "share_of_its_oxygens_on_Si": 0.4, "share_of_its_oxygens_on_Hf": 0.47}}, "Si_O_Si_bridges": 43, "oxygens_on_one_Si": 11, "O_O_bonds": 0}, "structure_from_the_learned_potentials": {"cell_angstrom": [10.5, 10.5, 30.0], "elements": "O Si Si Si O O O Si O O O Si Si O Si O Si Si Si O Si O O Si O O O Si Si O O O O O Si O O Si O O Si O O O O Si O O Si O O O O Si O Si O O O Si Si O O Si O O O O O O O O Hf O O Hf O O O O Hf O O Hf Hf O Hf O O O Hf O Hf O O O O O Hf O Hf O O O Hf O O Hf O O Hf Hf O O Hf O O O O Hf Hf O O O O Hf O Hf O O Hf O O O Hf O O O Hf O Hf O O Hf Ba O O O Bi O Ba O O O Ba Bi O O Ba Bi Bi O", "tags": "111000111110010001101110010110011100010110000011001010110000011100100001212122111212211222111112212121112212111121222211221111222212112222221121111111111111111111", "positions_angstrom": [[4.113, 3.456, 12.628], [3.045, 0.072, 17.475], [6.712, 6.982, 9.297], [1.159, 3.825, 6.135], [6.919, 7.622, 6.15], [6.469, 1.469, 6.372], [9.846, 4.363, 10.108], [8.207, 4.331, 10.448], [7.594, 0.757, 11.394], [8.89, 9.736, 12.824], [4.468, 9.4, 11.148], [8.874, 3.632, 6.46], [10.361, 4.846, 8.636], [7.249, 3.39, 14.44], [3.841, 4.795, 5.939], [1.033, 4.197, 7.722], [7.846, 0.888, 7.049], [9.256, 0.727, 12.073], [4.329, 0.109, 10.095], [4.77, 3.497, 5.54], [7.191, 1.354, 9.963], [1.693, 10.32, 10.744], [2.776, 0.339, 13.275], [8.081, 8.376, 7.034], [1.217, 0.791, 8.372], [9.845, 0.729, 10.465], [1.856, 8.238, 7.552], [5.38, 8.319, 11.901], [0.515, 10.483, 9.618], [8.982, 2.022, 6.754], [10.392, 9.069, 9.004], [2.013, 10.033, 18.705], [6.181, 7.538, 10.723], [7.045, 0.156, 19.049], [2.26, 1.358, 7.269], [3.602, 4.779, 7.538], [3.718, 9.927, 8.762], [8.548, 3.623, 13.443], [2.317, 4.683, 5.346], [7.502, 2.96, 9.982], [3.37, 2.907, 11.351], [7.567, 8.204, 8.594], [1.594, 2.268, 6.12], [10.159, 4.002, 5.509], [4.715, 6.122, 5.617], [6.066, 3.047, 6.423], [6.289, 9.211, 12.922], [5.646, 0.95, 9.723], [0.318, 7.854, 8.028], [0.245, 6.421, 8.801], [4.607, 7.303, 12.879], [8.157, 9.908, 6.493], [1.798, 2.501, 11.645], [4.162, 3.597, 8.48], [9.745, 3.849, 18.792], [7.683, 9.27, 13.812], [7.372, 3.883, 5.898], [3.384, 2.216, 8.081], [7.768, 0.681, 8.635], [3.17, 9.232, 7.386], [5.41, 7.195, 6.627], [3.804, 3.821, 10.04], [7.549, 5.658, 9.749], [1.773, 0.868, 12.05], [5.585, 6.609, 8.142], [2.811, 0.039, 6.492], [3.716, 1.298, 11.047], [9.612, 7.793, 6.907], [8.996, 4.578, 7.783], [4.389, 8.449, 6.695], [5.712, 3.369, 7.995], [3.229, 9.487, 16.26], [4.221, 0.028, 24.225], [1.846, 7.002, 19.083], [5.694, 0.029, 22.84], [3.115, 0.098, 20.51], [2.929, 8.785, 24.597], [8.214, 7.027, 22.646], [6.362, 9.075, 17.229], [7.086, 8.779, 20.907], [7.392, 0.305, 16.904], [8.217, 3.528, 22.647], [4.347, 8.9, 20.514], [4.221, 3.528, 24.228], [6.805, 5.281, 23.132], [4.578, 3.495, 18.968], [0.561, 5.317, 19.44], [5.688, 7.029, 22.838], [0.122, 1.778, 24.648], [0.122, 8.779, 24.65], [5.793, 1.865, 19.333], [9.756, 10.14, 18.841], [8.494, 3.542, 20.527], [9.618, 8.729, 20.914], [1.812, 5.242, 21.041], [2.968, 0.029, 22.639], [5.369, 8.777, 24.653], [1.82, 8.844, 21.003], [9.473, 3.528, 24.228], [7.109, 3.5, 19.04], [1.555, 5.283, 23.126], [1.872, 1.755, 20.889], [5.977, 5.022, 17.108], [9.614, 5.267, 20.897], [1.558, 1.78, 23.125], [0.437, 7.031, 22.835], [7.126, 6.975, 19.044], [6.808, 1.778, 23.133], [4.643, 7.029, 18.817], [9.528, 1.757, 20.406], [5.923, 8.642, 19.149], [8.462, 6.988, 20.561], [5.693, 3.529, 22.841], [7.06, 5.259, 20.95], [1.558, 8.781, 23.124], [0.442, 0.03, 22.834], [0.12, 5.28, 24.651], [5.367, 5.28, 24.654], [9.862, 7.001, 18.996], [3.114, 3.515, 20.475], [9.471, 7.029, 24.228], [8.219, 0.022, 22.647], [7.064, 1.81, 21.004], [4.307, 5.304, 20.663], [2.412, 1.411, 16.87], [8.497, 10.486, 20.528], [2.966, 3.531, 22.644], [9.476, 0.026, 24.227], [8.18, 5.281, 24.601], [8.182, 1.781, 24.602], [0.508, 8.647, 19.431], [2.926, 5.284, 24.597], [1.938, 3.901, 18.848], [6.22, 1.91, 17.002], [6.807, 8.779, 23.131], [2.962, 7.038, 22.642], [0.441, 3.531, 22.835], [2.93, 1.781, 24.596], [4.218, 7.03, 24.226], [5.37, 1.778, 24.654], [3.29, 7.071, 20.468], [4.377, 1.708, 20.748], [8.18, 8.778, 24.604], [5.805, 5.292, 19.211], [3.498, 3.744, 16.638], [8.074, 4.5, 12.057], [3.451, 5.769, 15.09], [9.64, 4.558, 14.114], [7.65, 3.677, 16.669], [8.921, 2.147, 12.874], [5.682, 1.525, 13.333], [1.622, 7.881, 13.765], [7.964, 7.826, 14.41], [0.337, 0.631, 12.778], [9.697, 6.748, 12.941], [0.138, 1.78, 18.461], [4.328, 0.318, 18.536], [7.375, 10.439, 14.91], [5.524, 7.232, 15.667], [1.617, 9.776, 14.706], [2.857, 6.148, 13.237], [8.972, 1.53, 17.06]]}, "structure_after_r2SCAN": {"cell_angstrom": [10.5, 10.5, 30.0], "elements": "O Si Si Si O O O Si O O O Si Si O Si O Si Si Si O Si O O Si O O O Si Si O O O O O Si O O Si O O Si O O O O Si O O Si O O O O Si O Si O O O Si Si O O Si O O O O O O O O Hf O O Hf O O O O Hf O O Hf Hf O Hf O O O Hf O Hf O O O O O Hf O Hf O O O Hf O O Hf O O Hf Hf O O Hf O O O O Hf Hf O O O O Hf O Hf O O Hf O O O Hf O O O Hf O Hf O O Hf Ba O O O Bi O Ba O O O Ba Bi O O Ba Bi Bi O", "tags": "111000111110010001101110010110011100010110000011001010110000011100100001212122111212211222111112212121112212111121222211221111222212112222221121111111111111111111", "positions_angstrom": [[4.067, 3.384, 12.668], [3.082, 0.047, 16.989], [6.728, 6.971, 9.271], [1.159, 3.825, 6.135], [6.919, 7.622, 6.15], [6.469, 1.469, 6.372], [9.86, 4.356, 10.101], [8.211, 4.327, 10.384], [7.55, 0.753, 11.373], [8.92, 9.61, 12.56], [4.553, 9.462, 11.112], [8.874, 3.632, 6.46], [10.361, 4.846, 8.636], [7.07, 3.164, 14.127], [3.841, 4.795, 5.939], [1.033, 4.197, 7.722], [7.846, 0.888, 7.049], [9.24, 0.682, 11.972], [4.355, 0.147, 10.054], [4.77, 3.497, 5.54], [7.172, 1.369, 9.949], [1.679, 10.292, 10.71], [2.749, 0.294, 13.182], [8.081, 8.376, 7.034], [1.217, 0.791, 8.372], [9.84, 0.75, 10.394], [1.856, 8.238, 7.552], [5.402, 8.318, 11.832], [0.508, 10.478, 9.593], [8.982, 2.022, 6.754], [10.392, 9.069, 9.004], [1.93, 10.126, 18.15], [6.199, 7.514, 10.686], [6.953, 0.173, 18.684], [2.26, 1.358, 7.269], [3.602, 4.779, 7.538], [3.718, 9.927, 8.762], [8.425, 3.516, 13.285], [2.317, 4.683, 5.346], [7.521, 2.962, 9.918], [3.363, 2.884, 11.351], [7.567, 8.204, 8.594], [1.594, 2.268, 6.12], [10.159, 4.002, 5.509], [4.715, 6.122, 5.617], [6.066, 3.047, 6.423], [6.314, 9.129, 12.905], [5.626, 1.024, 9.64], [0.318, 7.854, 8.028], [0.245, 6.421, 8.801], [4.547, 7.31, 12.726], [8.157, 9.908, 6.493], [1.777, 2.48, 11.609], [4.162, 3.597, 8.48], [9.734, 3.926, 18.27], [7.791, 9.206, 13.657], [7.372, 3.883, 5.898], [3.384, 2.216, 8.081], [7.768, 0.681, 8.635], [3.17, 9.232, 7.386], [5.41, 7.195, 6.627], [3.802, 3.818, 10.046], [7.575, 5.657, 9.687], [1.736, 0.849, 11.998], [5.585, 6.609, 8.142], [2.811, 0.039, 6.492], [3.703, 1.298, 10.999], [9.612, 7.793, 6.907], [8.996, 4.578, 7.783], [4.389, 8.449, 6.695], [5.712, 3.369, 7.995], [3.294, 9.357, 15.884], [4.219, 0.094, 23.691], [1.79, 7.107, 18.521], [5.691, 0.095, 22.306], [3.081, 0.15, 19.995], [2.926, 8.852, 24.064], [8.211, 7.093, 22.112], [6.412, 9.138, 16.802], [7.082, 8.804, 20.414], [7.715, 0.236, 16.69], [8.214, 3.594, 22.113], [4.302, 8.952, 20.042], [4.219, 3.594, 23.694], [6.803, 5.347, 22.598], [4.537, 3.524, 18.45], [0.546, 5.412, 18.902], [5.686, 7.096, 22.304], [0.12, 1.844, 24.114], [0.119, 8.846, 24.117], [5.788, 1.926, 18.809], [9.463, 10.086, 18.061], [8.479, 3.612, 20.015], [9.615, 8.843, 20.339], [1.797, 5.331, 20.489], [2.966, 0.095, 22.106], [5.367, 8.843, 24.119], [1.761, 8.91, 20.439], [9.471, 3.594, 23.694], [7.083, 3.58, 18.562], [1.552, 5.349, 22.592], [1.841, 1.823, 20.357], [5.874, 5.044, 16.646], [9.612, 5.343, 20.359], [1.556, 1.846, 22.591], [0.435, 7.098, 22.301], [7.072, 7.023, 18.536], [6.806, 1.844, 22.599], [4.587, 7.114, 18.295], [9.516, 1.778, 19.776], [5.882, 8.707, 18.682], [8.428, 7.046, 20.025], [5.691, 3.596, 22.307], [7.065, 5.32, 20.431], [1.555, 8.847, 22.59], [0.44, 0.096, 22.301], [0.117, 5.346, 24.117], [5.364, 5.346, 24.12], [9.808, 7.068, 18.448], [3.099, 3.564, 19.942], [9.469, 7.095, 23.694], [8.217, 0.088, 22.114], [7.085, 1.898, 20.489], [4.27, 5.37, 20.124], [2.567, 1.339, 16.205], [8.462, 10.548, 20.032], [2.964, 3.597, 22.11], [9.474, 0.092, 23.693], [8.177, 5.347, 24.068], [8.18, 1.847, 24.069], [0.433, 8.728, 18.828], [2.924, 5.351, 24.063], [1.894, 3.941, 18.309], [6.371, 1.796, 16.66], [6.804, 8.845, 22.597], [2.959, 7.104, 22.108], [0.438, 3.597, 22.302], [2.927, 1.848, 24.063], [4.216, 7.097, 23.692], [5.367, 1.844, 24.12], [3.237, 7.143, 19.929], [4.352, 1.752, 20.227], [8.177, 8.844, 24.07], [5.758, 5.348, 18.686], [3.496, 3.742, 16.064], [8.049, 4.519, 11.98], [3.21, 5.864, 14.815], [9.375, 4.428, 14.194], [7.692, 3.69, 16.227], [9.041, 2.177, 12.649], [5.409, 1.232, 13.576], [1.531, 7.858, 13.422], [8.055, 7.77, 14.278], [0.313, 0.565, 12.733], [9.681, 6.607, 12.896], [0.187, 1.98, 17.921], [4.307, 0.3, 18.075], [7.638, 10.441, 14.682], [5.407, 7.265, 15.403], [1.544, 9.674, 14.512], [2.788, 6.179, 12.917], [9.055, 1.801, 16.535]]}, "run_times": ["melt and quench of 2 cells with the learned potential PET-MAD, 64 runs (162 atoms): 2,281 to 5,493 s each on 4 vCPUs (AMD EPYC, Intel Xeon).", "r²SCAN relaxation, 128 runs (162 atoms): 98 to 1,058 s each on 16 vCPUs (AMD EPYC, Intel Xeon).", "HSE06 single point, 4 runs (162 atoms): 398 to 1,083 s each on 16 vCPUs (AMD EPYC, Intel Xeon)."]}